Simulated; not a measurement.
{"formula": "BeSnP2", "space_group": "I-42d", "property": "doping limits", "method": {"name": "r²SCAN supercells of the charged native defects, at one k-point, corrected for their size, and set against HSE06's band edges", "program": "VASP 6.6.1, with our DFT code for the band edges and the permittivity, and pydefect 0.10.1 for the correction", "known_error": "Where two crystals' limits differed by 0.75 eV or more, the one with the lower value had reached the higher measured carrier density in 26 of 26 p-type pairs, mostly against three oxides, and 36 of 47 n-type ones, and in wide gaps the limits can be too hopeful by 0.7 eV or more."}, "notes": ["The limits are from vacancies of Be, Sn and P; interstitial Be, Sn and P; the antisites P on Be, P on Sn, Be on P, Sn on Be, Be on Sn and Sn on P. Net charges are in brackets, with any spin. With its electrons paired, each is taken at its usual charges, or, if it has none, at growing charges of both signs, up to one that is too great for it, and beyond 4 only as far as its ions' full charges lead. Unpaired electrons are tried where one of those states has a level for them. A listed state needn't be the defect's stable one anywhere in the gap, and at a high charge may include carriers that the host traps beside it. The supercell has 48 atoms, and its images lie 10.1 Å apart. There, at one mean-value k-point, away from Γ, VASP relaxed 68 defect structures with PBEsol, and then, with r²SCAN, each defect's best at each charge that it held. A relaxation stops, often at its first step in the second functional, once it is predicted to gain under 4 meV more in the first or 8 meV in the second, and that gain is counted. One that runs out of steps may have up to 50 meV left. The size correction (after Kumagai and Oba) uses a static permittivity of 11.7 to 11.8 by axis.", "A limit is the Fermi level at which the first of these native defects costs nothing, and says nothing of whether a dopant dissolves or is shallow.", "The remaining notes are on the crystal's structure and ground state.", "The gap in r²SCAN is typically 20 to 30% too narrow, by our tests."], "caution": "Some of these results are doubtful; see the notes after them.", "structure": {"cell": {"a": 5.408, "c": 10.874}, "sites": [["Be", "4a", 0, 0, 0], ["Sn", "4b", 0, 0, 0.5], ["P", "8d", 0.1986, 0.25, 0.125]], "relaxed_in": "r²SCAN", "starting_structure": "a calculated one from the Materials Project"}, "values": {"host_band_gap_eV": 1.64, "p_type_limit_above_valence_band_eV": -0.1, "n_type_limit_below_conduction_band_eV": -0.05, "growth_for_these_limits": "the best for each doping"}, "ground_state": {"method": "r²SCAN", "program": "our DFT code", "energy_above_hull_meV_per_atom": 5, "magnetic_order": "none"}, "notes_on_the_results": {"notes": ["Aligned by the mean electrostatic potential, HSE06's valence-band top lies 0.28 eV below r²SCAN's, and its conduction-band bottom 0.14 eV above r²SCAN's, whose gap is 1.21 eV with the supercell's settings. These values leave out spin–orbit coupling, which narrows the ground state's gap by 0.03 eV. The chemical potentials are bounded by the crystal's competing phases, calculated in our DFT code with r²SCAN at 0 K. Any lower form of its own formula is ignored. These energies put the crystal 5 meV per atom above its competing phases of other formulas, which is within the functional's error, so it is taken as level with them, which narrows the chemical potentials' range or fixes them.", "p-type limit: −0.10 eV, counted from the valence-band top into the gap, and so inside the band. Only with the Fermi level there would Sn on Be (2+) cost nothing. By HSE06's edges that is too near the edge to tell whether p-type doping is hindered. This is with chemical potentials, counted from the elements at 0 K, of −0.23 eV for Be, 0.00 eV for Sn and −0.49 eV for P, in equilibrium with elemental Sn, solid BeP₂ from the Materials Project and solid Be₃P₂ (structure by analogy). The limit depends on how stable solid Be₃P₂ really is, for which only a predicted structure was used.", "In that growth, with the Fermi level at the valence-band top, the formation energies, in the order in which the donors would pin it, are 0.21 eV for Sn on Be (2+), 0.91 eV for interstitial Be (2+), 1.53 eV for P on Be (3+), 2.16 eV for Be on P (3+), 0.73 eV for P on Sn (+), 0.94 eV for the P vacancy (+), 2.06 eV for Be on P (2+, spin 1/2), 2.07 eV for P on Be (2+, spin 1/2), 3.62 eV for interstitial P (3+), 5.60 eV for interstitial Sn (4+), 4.39 eV for interstitial Sn (3+, spin 1/2), 3.12 eV for interstitial P (2+, spin 1/2), 4.11 eV for interstitial Sn (2+), 2.34 eV for Be on P (+), 2.62 eV for interstitial P (+), 2.96 eV for P on Be (+) and 5.24 eV for interstitial Sn (+, spin 1/2). Where a defect costs more at a greater charge, by these energies it never takes that charge with the Fermi level in the gap. Sn on Be (2+) has 4 P at 2.48 Å, where Be had 4 P at 2.20 Å.", "n-type limit: −0.05 eV, counted from the conduction-band bottom into the gap, and so inside the band. Only with the Fermi level there would Be on Sn (2−) cost nothing. By HSE06's edges that is too near the edge to tell whether n-type doping is hindered. This is with chemical potentials, counted from the elements at 0 K, of −0.99 eV for Be, 0.00 eV for Sn and −0.11 eV for P, in equilibrium with elemental Sn, solid BeP₂ from the Materials Project and solid SnP from our own calculations. The limit depends on how stable solid SnP really is, for which only a predicted structure was used.", "In that growth, with the Fermi level at the conduction-band bottom, the formation energies, in the order in which the acceptors would pin it, are 0.09 eV for Be on Sn (2−), 0.74 eV for the Be vacancy (2−), 3.38 eV for the Sn vacancy (4−), 2.82 eV for the Sn vacancy (3−, spin 1/2), 1.38 eV for Sn on P (−), 2.91 eV for the Sn vacancy (2−, spin 1), 4.50 eV for Be on P (3−), 1.51 eV for the Be vacancy (−, spin 1/2), 1.52 eV for the P vacancy (−), 1.59 eV for Be on Sn (−, spin 1/2), 3.71 eV for Be on P (2−, spin 1/2), 2.99 eV for interstitial P (−), 3.37 eV for the Sn vacancy (−, spin 3/2) and 3.59 eV for Be on P (−). Where a defect costs more at a greater charge, by these energies it never takes that charge with the Fermi level in the gap. Be on Sn (2−) has 4 P at 2.25 Å, where Sn had 4 P at 2.52 Å.", "The P vacancy (3+), the P vacancy (2+), Be on P (5+) and Be on P (4+) are left out, since each doesn't hold that charge here, and takes electrons from the valence band or from distant atoms. The P vacancy (3−), the P vacancy (2−), interstitial P (3−) and interstitial P (2−) are left out, since each doesn't hold that charge here, and gives electrons to the conduction band or to distant atoms. Whether a defect holds a charge was tested only in PBEsol or r²SCAN, so a state that is left out might be held with the Fermi level between r²SCAN's band edge and HSE06's. Both limits lie beyond r²SCAN's own band edges, so such a state could pin the Fermi level sooner. A hole or an electron in a wide orbital that is made of a band's own states is taken to move with that band's edge from r²SCAN to HSE06. The formation energies above include that change, which is 0.57 eV for interstitial Sn (4+), 0.14 eV for interstitial Sn (+, spin 1/2), 0.29 eV for P on Be (+), 0.14 eV for P on Be (2+, spin 1/2), 0.29 eV for the Sn vacancy (4−), 0.29 eV for Be on P (3−), 0.14 eV for Be on P (2−, spin 1/2) and 0.28 eV for Be on Sn (−, spin 1/2)."]}, "run_times": {"this_property": ["Our DFT code, r²SCAN single point (8 atoms, 75 k-points): 6 s on 4 vCPUs (Intel Xeon Platinum 8488C).", "Our DFT code, HSE06 single point with band energies (8 atoms, 5×5×5 k-mesh, bands at 3 k-points): 62 s on 16 vCPUs (AMD EPYC).", "Our DFT code, r²SCAN single point with band energies (8 atoms, 147 k-points, bands at 4 k-points): 7 s on 4 vCPUs (AMD EPYC).", "Our DFT code, r²SCAN DFPT Γ-point phonons, permittivity and Born charges with their ground state (8 atoms, 147 k-points, 8×8×8 k-mesh for the density and further k-points of its own for the field's response): 29 s on 16 vCPUs (AMD EPYC).", "pydefect, finite-size charge corrections, 102 runs: 2 to 4 s each on 4 vCPUs, summing to 3.9 min.", "Its runs, timed or not, include those on the perfect crystal, and any on an element, but not those behind its hull of competing phases."]}}